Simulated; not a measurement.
{"formula": "AgCoCr4Se8", "space_group": "F-43m", "property": "lattice thermal conductivity", "of": {"temperature_K": 300}, "method": {"name": "the phonons' Boltzmann equation with three-phonon, four-phonon and isotope scattering but none by electrons or spins, and wave-like tunnelling between branches, on forces from r²SCAN", "program": "The DFT code, phono3py 4.13 and FourPhonon 1.3, with our own scripts for the force constants", "known_error": "In our test on six metals, against the lattice's part in published calculations that have the electrons' scattering, three came within 15% and three were about 2 to 4 times too high, and four carbides and nitrides that we checked for their high values were 4 to 9 times too high."}, "notes": ["The crystal is taken as perfectly ordered, and any mixing of its elements on one kind of site, as in a solid solution, would usually lower the conductivity, and greatly if their masses differ widely.", "The conductivity is a mean over directions, for the perfect lattice as it is at 0 K, whether or not that survives to this temperature.", "The force constants were fitted to the forces in 56 randomly displaced supercells, without the long-range forces of Born charges, which need a gap.", "The forces are those of the ferrimagnetic state that was calculated, at 0 K. Heat that the spins carry is left out, and so is their scattering of phonons. That scattering would lower the lattice's part, above all where the spins are disordered.", "In r²SCAN the crystal has no gap, or one of under 0.1 eV. Heat that electrons carry, which is most of a good metal's, is left out, and so is their scattering of phonons. In our test, InAs, InSb and black phosphorus, whose calculated gaps are under 0.1 eV, came within 13% of their measured conductivities. Cu, TiC and θ-TaN came within 15% of the lattice's part in published calculations that have that scattering, but W was 4 times as high. Al was about 2 to 3.5 times as high as published even without it. TiN, HfN, TaC and NbC, which were checked for their high values, were 4 to 9 times as high as published lattice parts.", "The strongest bonds set the cubic forces' share, which says little of a loosely held atom.", "The carriers' medians are weighted by the heat that each mode carries, and that of the free path needn't be the product of the other two. These medians follow whichever modes still carry the heat, so more scattering can raise them.", "Branches are counted from the lowest at each wavevector.", "The phonons' mesh has 729 wavevectors, and a listed mode's share of the heat is that of all its equivalent wavevectors together. The modes nearest Γ also stand for the longer waves that the mesh misses, so their shares, and those of the lowest frequencies, depend on the mesh.", "Tunnelling between branches is in the conductivity, and is left out of the shares of the heat and of the medians.", "An element's sites are numbered in the order in which the structure lists them.", "The heat capacity and the diffusivity too are the vibrations' alone.", "The supercells' electrons are smeared by 0.2 eV, which weakens any anomaly that comes from the Fermi surface.", "Wavevectors q are in the reciprocal axes of the conventional cell.", "The remaining notes are on the crystal's structure and ground state.", "Without a U, r²SCAN can turn an insulating sulfide or selenide with moments into a metal, as r²SCAN did GaV₄S₈ in our tests, though most such metals had no gap in HSE06 either.", "r²SCAN can give a metal moments that are too large, or that the real one lacks, and can choose the wrong order."], "caution": "Some of these results are doubtful; see the notes after them.", "structure": {"cell": {"a": 10.556}, "sites": [["Ag", "4a", 0, 0, 0], ["Co", "4c", 0.25, 0.25, 0.25], ["Cr", "16e", 0.6254, 0.6254, 0.6254], ["Se", "16e", 0.3821, 0.3821, 0.3821], ["Se", "16e", 0.8617, 0.8617, 0.8617]], "relaxed_in": "r²SCAN", "starting_structure": "a calculated one, made by putting other elements into a structure from the Materials Project or the Crystallography Open Database and relaxing it with the learned potential PET-OMat"}, "values": {"conductivity_W_per_m_K": 6.0, "isotopically_pure_conductivity_W_per_m_K": 6.1, "conductivity_in_100_nm_grains_W_per_m_K": 2.8, "frequency_below_which_heat_is_carried_in_100_nm_grains_cm-1": {"50%": 48, "90%": 127}, "percent_of_heat_by_the_lowest_three_branches_in_100_nm_grains": 70, "lattice_thermal_diffusivity_mm2_per_s": 3.2, "isochoric_heat_capacity_MJ_per_m3_K": 1.85, "heat_carriers": {"median_free_path_nm": 120, "median_speed_km_per_s": 2.1, "median_lifetime_ps": 42, "percent_of_heat_capacity_that_carries_half_the_heat": 0.56}, "frequency_below_which_heat_is_carried_cm-1": {"50%": 32, "90%": 97}, "percent_of_heat_by_frequency_cm-1": {"0 to 20": 18, "20 to 40": 41, "40 to 60": 22, "60 to 80": 7, "80 to 100": 4, "100 to 120": 4, "120 to 140": 3, "over 140": 3}, "percent_of_heat_by_branch": {"1": 24, "2": 30, "3": 31, "4": 1, "5": 1, "6": 1, "7 to 42": 12}, "modes_that_carry_the_most_heat": [{"branch": 3, "at": "q = (1/9, 1/9, 1/9)", "equivalent_wavevectors": 8, "frequency_cm-1": 26, "speed_km_per_s": 4.3, "lifetime_ps": 130, "percent_of_heat": 11.8}, {"branch": 3, "at": "q = (1/3, 1/9, 1/9)", "equivalent_wavevectors": 24, "frequency_cm-1": 48, "speed_km_per_s": 3.9, "lifetime_ps": 28, "percent_of_heat": 4.3}, {"branch": 2, "at": "q = (2/9, 0, 0)", "equivalent_wavevectors": 6, "frequency_cm-1": 15, "speed_km_per_s": 2.1, "lifetime_ps": 270, "percent_of_heat": 4.2}, {"branch": 1, "at": "q = (2/9, 0, 0)", "equivalent_wavevectors": 6, "frequency_cm-1": 15, "speed_km_per_s": 2.1, "lifetime_ps": 270, "percent_of_heat": 4.2}, {"branch": 2, "at": "q = (2/9, 2/9, 0)", "equivalent_wavevectors": 12, "frequency_cm-1": 22, "speed_km_per_s": 2.2, "lifetime_ps": 150, "percent_of_heat": 4.0}, {"branch": 1, "at": "q = (1/9, 1/9, 1/9)", "equivalent_wavevectors": 8, "frequency_cm-1": 12, "speed_km_per_s": 2.0, "lifetime_ps": 200, "percent_of_heat": 3.8}, {"branch": 2, "at": "q = (1/9, 1/9, 1/9)", "equivalent_wavevectors": 8, "frequency_cm-1": 12, "speed_km_per_s": 2.0, "lifetime_ps": 200, "percent_of_heat": 3.8}, {"branch": 3, "at": "q = (2/9, 0, 0)", "equivalent_wavevectors": 6, "frequency_cm-1": 29, "speed_km_per_s": 4.1, "lifetime_ps": 67, "percent_of_heat": 3.8}], "heat_capacity_weighted_anharmonic_linewidth_percent_of_frequency": 0.84, "cubic_forces_at_classical_thermal_displacements_percent_of_harmonic": 19, "four_phonon_percent_of_heat_carrying_phonons_scattering": 6, "tunnelling_percent_of_conductivity": 3}, "ground_state": {"method": "r²SCAN", "program": "dft", "energy_above_hull_meV_per_atom": 7, "magnetic_order": "ferrimagnetic"}, "notes_on_the_results": {"notes": ["Its phonons live so long that scattering by electrons, which is left out, may well dominate. So the conductivity may be several times too high, and fall too fast with temperature.", "The conductivity would be 7% higher without four-phonon scattering, and unchanged in the relaxation-time approximation.", "Our own correction for the longest sound waves, which phono3py's mesh samples poorly, gives 15% of the conductivity.", "The grains' walls are taken to scatter every phonon. The conductivity in grains includes 0.15 W/(m K) of tunnelling, which was calculated again with the walls' scattering added to the modes' widths.", "By the fitted force constants, the lowest optical mode at Γ is 78 cm⁻¹, with 57% of its kinetic energy on Ag and 34% on Se (22% on Se2 and 13% on Se1); and the lowest mode of the waves that double the cell, at L, is 45 cm⁻¹, moving the atoms mostly across the wavevector, with 62% of its kinetic energy on Se (37% on Se2 and 25% on Se1), 20% on Cr and 17% on Ag. A mode can be low because its atoms are heavy, so these shares needn't show which atom is held most loosely.", "A separate calculation of its harmonic spectrum, by frozen waves, found no imaginary mode at its own wavevectors.", "The remaining notes are on the crystal's structure and ground state.", "The Co ions lie on a symmetry axis and, by a rough count from the net moment, may have their d level partly filled, and no run started from a Jahn–Teller distortion that alternates from ion to ion. So r²SCAN could have missed a gap that needs such a distortion, or an order of the orbitals or charges.", "The ground state's Fermi level lies about 0.4 eV below a gap of about 0.4 eV, with 1 hole between them for every 14 atoms."]}, "run_times": {"this_property": ["Drawing of randomly displaced supercells: 1 s on 4 vCPUs (Intel Xeon).", "r²SCAN single point, 60 runs (spin-polarised): from 65 s (42 atoms, 24 k-points) to 4.1 min (70 atoms, 16 k-points) on 16 vCPUs (AMD EPYC), summing to 2.3 h.", "phono3py and FourPhonon, phonon Boltzmann transport with three-phonon scattering and randomly sampled four-phonon processes, after a fit of force constants to given forces (14 atoms, 729 three-phonon q-points): 83 s on 16 vCPUs (AMD EPYC).", "Together these used 36 vCPU-hours."]}}